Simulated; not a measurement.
{"film": "amorphous In₂O₃", "defect": "none", "method": "Plane-wave PAW DFT in VASP 6.6.1, with the potentials In_d, Ga_d_GW, Zn, O and H, at 450 eV, in a periodic amorphous cell of about 72 metal atoms, made self-consistent at the one k-point (¼, ¼, ¼). Each run begins with a rough one in PBEsol, which in a charged cell gives a BRMIX warning, as it starts from neutral atoms. Every run is a single point at a structure that r²SCAN relaxed in our DFT code, in a cell that a learned potential had quenched. The O K edge is the absorption of X-rays by one O's 1s electron, in the dipole approximation, as the mean of three polarisations. The cell is made self-consistent, without spin, with a whole 1s electron or half of one taken from that O and from the cell, in the meta-GGA r²SCAN or LAK. With that density held, the empty levels are found at four special k-points. A line's energy is its level, plus the cost in total energy of the whole hole in the same functional, plus one constant for each method, which puts crystalline ZnO's highest peak at 537.6 eV, the median of seven published spectra, which span 1.1 eV. Lines are Gaussians, 1 eV wide at half height, and there are no vibrations or excitations of a second electron. Everything is for 528 to 548 eV. The edge is where the cross-section first reaches 0.25 Mb, the mean energy is weighted by it, and a peak is a maximum that stands out by 3% of the highest. An initial-state shift is the depth of r²SCAN's 1s level with no hole, less the mean in the perfect cell. The O were drawn at random. In, Ga and Zn count as bonded to O within 2.65, 2.35 and 2.5 Å, and to H within 2.45, 2.2 and 2.25, and H to O within 1.3.", "film's_making": "The film is modelled by 7 cubic, periodic and stoichiometric cells of 180 atoms, with no surface and no hydrogen of their own. A learned potential cooled each from a melt, at 30 K/ps from 1,900 to 700 K, at no pressure. Most compositions were cooled more slowly, but those like this one then tend to crystallise. 5 more of this film's cells were dropped for beginning to crystallise. r²SCAN relaxed the cells to zero pressure, though a cube keeps a shear stress of about 1 GPa, and aged them: it put a vacancy (neutral, and +2) or a proton at each O, or a hydride beside each metal atom, relaxed, undid that and relaxed again, and kept any form that was over 0.04 eV lower with no O–O or metal–metal bond. A wider search can still find lower ones. A sputtered or ALD film isn't made so, and its structure may differ.", "known_errors": "At three sites in r²SCAN with a whole hole, a 3×3×3 mesh in place of the four k-points changed the cross-section by 1% on average, and moved the edge and peaks by at most 0.1 eV, though a faint peak can come or go. No larger cell was tried, and no second code has repeated a spectrum.", "lab_check": "Six measured peaks of crystalline β-Ga₂O₃, In₂O₃ and Mg(OH)₂ were compared with our nearest ones. On the scale that we had fixed beforehand, from the highest peaks of ZnO and MgO, r²SCAN's with a whole hole were 1.0 eV off on average, or 30% of the peaks' spacing, which misses our bar of 15%. That matched different peaks of MgO, so after seeing the spectra we set the scale here on ZnO alone. On it the miss is 0.5 eV (15%) with a whole hole in either functional, which is no fresh test. Half a hole does as well on the oxides, but gives no separate first peak in the hydroxide. The heights weren't checked, and we found no measured spectrum of a film like these or of a defect.", "summary_of": "O K edges", "density_g/cm³": 6.77, "cells": 7, "the edge of an O drawn at random, in eV": {"values": 56, "mean": {"r²SCAN, whole hole": 531.54, "r²SCAN, half a hole": 531.39, "LAK, whole hole": 531.5}, "standard_deviation": {"r²SCAN, whole hole": 0.29, "r²SCAN, half a hole": 0.31, "LAK, whole hole": 0.3}, "least": {"r²SCAN, whole hole": 531.03, "r²SCAN, half a hole": 530.79, "LAK, whole hole": 530.96}, "most": {"r²SCAN, whole hole": 532.16, "r²SCAN, half a hole": 532.09, "LAK, whole hole": 532.16}, "mean_by_the_atom's_neighbours,_or_for_a_hydroxyl's_H_by_its_O's": {"In3 (19 values)": {"r²SCAN, whole hole": 531.3, "r²SCAN, half a hole": 531.16, "LAK, whole hole": 531.26}, "In4 (37 values)": {"r²SCAN, whole hole": 531.66, "r²SCAN, half a hole": 531.51, "LAK, whole hole": 531.62}}}, "the mean energy of an O drawn at random, in eV": {"values": 56, "mean": {"r²SCAN, whole hole": 538.23, "r²SCAN, half a hole": 538.35, "LAK, whole hole": 538.22}, "standard_deviation": {"r²SCAN, whole hole": 0.24, "r²SCAN, half a hole": 0.24, "LAK, whole hole": 0.24}, "least": {"r²SCAN, whole hole": 537.64, "r²SCAN, half a hole": 537.79, "LAK, whole hole": 537.61}, "most": {"r²SCAN, whole hole": 538.65, "r²SCAN, half a hole": 538.74, "LAK, whole hole": 538.63}, "mean_by_the_atom's_neighbours,_or_for_a_hydroxyl's_H_by_its_O's": {"In3 (19 values)": {"r²SCAN, whole hole": 538.24, "r²SCAN, half a hole": 538.36, "LAK, whole hole": 538.22}, "In4 (37 values)": {"r²SCAN, whole hole": 538.22, "r²SCAN, half a hole": 538.35, "LAK, whole hole": 538.21}}}, "film's_spectrum,_as_the_mean_of_56_O": {"cross-section_in_Mb_at_every_0.5_eV_from_528_eV": {"r²SCAN, whole hole": "0.00 0.00 0.00 0.00 0.01 0.04 0.12 0.25 0.46 0.73 0.96 1.03 0.90 0.70 0.58 0.56 0.58 0.62 0.66 0.70 0.71 0.70 0.67 0.64 0.61 0.56 0.50 0.45 0.40 0.36 0.34 0.32 0.30 0.29 0.29 0.30 0.31 0.32 0.33 0.34 0.35", "r²SCAN, half a hole": "0.00 0.00 0.00 0.01 0.04 0.09 0.17 0.29 0.47 0.71 0.96 1.09 1.01 0.82 0.69 0.66 0.67 0.71 0.77 0.83 0.85 0.85 0.83 0.81 0.78 0.73 0.66 0.58 0.51 0.46 0.41 0.38 0.36 0.35 0.35 0.35 0.35 0.35 0.36 0.37 0.38", "LAK, whole hole": "0.00 0.00 0.00 0.00 0.02 0.05 0.13 0.26 0.47 0.72 0.93 0.99 0.88 0.71 0.59 0.56 0.57 0.59 0.63 0.67 0.68 0.66 0.64 0.61 0.58 0.54 0.49 0.44 0.40 0.36 0.34 0.32 0.30 0.29 0.29 0.30 0.31 0.31 0.32 0.33 0.34"}, "peaks_in_eV_(and_Mb)": {"r²SCAN, whole hole": "533.4 (1.03), 537.9 (0.71)", "r²SCAN, half a hole": "533.5 (1.09), 538.1 (0.85)", "LAK, whole hole": "533.4 (0.99), 537.9 (0.68)"}, "edge_eV": {"r²SCAN, whole hole": 531.5, "r²SCAN, half a hole": 531.35, "LAK, whole hole": 531.46}, "mean_energy_eV": {"r²SCAN, whole hole": 538.23, "r²SCAN, half a hole": 538.35, "LAK, whole hole": 538.22}}}